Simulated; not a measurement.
{"material": "amorphous Mo₄₃Ta₃₅W₂₂", "family": "amorphous metals", "design": {"base": "Mo", "second": "W", "second_percent": 22, "third": "Ta", "third_percent": 35, "fourth": null, "fourth_percent": 0}, "nominal_atomic_percent": {"Mo": 43.0, "Ta": 35.0, "W": 22.0}, "method": "One cell of this glass, which learned potentials quenched from the melt and DFT then relaxed. One cell's values scatter about the glass's. So fast a quench leaves more disorder than a real glass has, and the composition may really crystallise or unmix. VASP then calculated the cells in r²SCAN at one k-point, without spin. A cell counts as relaxed if no force is over 0.15 eV/Å. For the moduli, our DFT code relaxed the atoms of this cell further, to a tolerance of 0.01 eV/Å, in r²SCAN at one k-point, at VASP's volume and with spin treated as in VASP. No atom moved by more than 0.03 Å. Our DFT code then relaxed the atoms again under each of six strains, at ±1%. A cell gives no moduli if an atom then moves by over 0.15 Å. One k-point is coarse for a metal, so a finer mesh could move the moduli either way. The moduli are Voigt's averages, an upper bound. Neighbours are counted within the mean of their solid-angle shells, and their means are over the atoms. The mean bond length averages each kind of bond's median. The formation energy is from the elements' crystals and molecules, whose runs had their own cutoff and k-meshes, with no correction.", "check_against_measurements": {"summary": "Against measurements on amorphous metals, this method's mean error, and its root-mean-square error in a change, were: density 3% high and 9% (31 cases); Young's modulus 9% low and 17% (58 cases, and 2 with no value). Over amorphous materials of all sorts, they were 1% high and 2% for 50 bond lengths, and 1% high and 13% for 53 coordination numbers. No formation energy or thermal conductivity was compared. Magnetisations were compared almost only for alloys rich in Fe, Co and Ni. The spins start parallel, so a dilute alloy can keep a moment here and really be no ferromagnet, as Co₄₅Y₅₅ did, with 0.12 T. Moduli for which DFT relaxed the atoms under strain, as here, weren't compared with measurements. In those that were, a learned potential proposed how the atoms shift, which relaxes them less fully, and so gives stiffer values. So this record's method is probably further below measured moduli, on average, than that comparison shows.", "properties": {"density": {"bar": "missed, with an error in a change of 9%, against a bar of 5.5% and 80% for predicting no change", "least_change_taken_as_resolved": "10%"}, "Young's modulus": {"bar": "unchecked", "least_change_taken_as_resolved": "22%"}}}, "atoms_in_the_cell": {"Mo": 42, "Ta": 34, "W": 22}, "density_g_per_cm3": 14.166, "youngs_modulus_gpa": 151.797, "mean_coordination": 13.0, "mean_bond_length_angstrom": 2.931, "formation_energy_ev_per_atom": 0.228, "bulk_modulus_gpa": 231.401, "shear_modulus_gpa": 54.577, "failures": [], "structure_from_the_learned_potential": {"cubic_cell_side_angstrom": 11.852, "positions_angstrom": {"Mo": [[2.918, 3.354, 11.415], [6.801, 3.42, 1.864], [4.088, 3.615, 2.335], [0.671, 1.823, 0.33], [6.851, 4.834, 6.707], [8.356, 7.707, 2.976], [8.256, 0.656, 5.1], [6.364, 1.778, 7.096], [11.698, 6.144, 8.349], [0.499, 6.74, 10.727], [0.339, 4.226, 10.968], [4.037, 10.806, 1.199], [0.072, 1.795, 2.773], [5.252, 10.978, 7.918], [3.322, 0.27, 6.658], [4.713, 10.859, 10.486], [10.466, 8.899, 4.65], [9.258, 5.626, 7.822], [10.29, 6.375, 0.936], [5.882, 11.593, 5.065], [9.254, 6.416, 5.42], [4.272, 3.463, 6.707], [4.778, 4.824, 4.559], [2.695, 0.36, 11.32], [8.042, 3.378, 8.689], [10.091, 10.949, 6.465], [7.481, 3.402, 11.106], [1.255, 10.828, 1.724], [3.762, 6.204, 10.192], [0.177, 9.151, 8.723], [7.783, 5.819, 0.609], [9.994, 8.349, 7.213], [7.987, 8.355, 0.569], [2.432, 5.524, 6.339], [3.606, 10.673, 3.944], [11.082, 6.686, 3.478], [1.814, 3.323, 4.289], [7.646, 10.848, 7.385], [3.813, 7.618, 4.617], [8.93, 3.441, 5.913], [2.944, 6.067, 0.764], [5.435, 9.165, 5.991]], "Ta": [[2.338, 4.424, 8.802], [6.821, 6.123, 9.733], [4.006, 1.6, 9.009], [7.308, 7.837, 7.544], [2.467, 10.78, 8.832], [5.131, 1.706, 0.001], [11.847, 0.44, 7.935], [11.688, 4.709, 5.991], [5.213, 8.093, 0.036], [9.977, 3.432, 1.057], [10.48, 9.237, 2.046], [0.636, 7.435, 5.946], [5.244, 4.864, 0.024], [7.988, 1.23, 0.674], [6.532, 6.963, 4.92], [2.951, 9.077, 6.611], [7.965, 9.441, 5.097], [9.707, 4.929, 10.358], [1.733, 2.457, 6.849], [2.39, 9.039, 11.2], [5.829, 0.722, 2.656], [4.676, 8.519, 9.026], [9.374, 7.797, 9.862], [0.212, 11.368, 10.647], [2.183, 5.992, 3.502], [1.508, 0.377, 4.568], [5.409, 6.336, 2.425], [10.048, 1.736, 10.369], [8.168, 4.949, 3.479], [10.531, 0.275, 1.214], [0.827, 7.586, 1.437], [11.031, 1.886, 5.454], [7.104, 0.746, 9.729], [5.852, 9.292, 2.932]], "W": [[4.735, 6.349, 7.309], [1.248, 1.902, 9.612], [11.026, 3.291, 8.267], [3.983, 1.781, 4.656], [7.086, 9.475, 9.905], [1.173, 9.108, 3.802], [11.156, 9.029, 11.38], [10.86, 4.176, 3.542], [2.2, 7.417, 8.595], [5.338, 3.857, 9.255], [9.161, 1.307, 7.658], [10.75, 11.399, 3.875], [3.266, 8.418, 2.108], [2.83, 1.367, 2.121], [6.483, 2.767, 4.59], [0.686, 10.267, 6.243], [9.727, 10.745, 9.068], [9.018, 10.703, 11.485], [6.49, 10.804, 0.482], [8.262, 10.897, 2.594], [9.01, 1.998, 3.177], [1.148, 4.14, 1.732]]}}, "structure_relaxed_by_dft": {"cubic_cell_side_angstrom": 11.859, "positions_angstrom": {"Mo": [[2.899, 3.365, 11.437], [6.765, 3.411, 1.883], [4.021, 3.664, 2.332], [0.641, 1.874, 0.332], [6.868, 4.795, 6.673], [8.296, 7.728, 2.943], [8.271, 0.624, 5.142], [6.327, 1.699, 7.038], [11.694, 6.143, 8.377], [0.62, 6.741, 10.709], [0.342, 4.245, 10.978], [4.061, 10.846, 1.191], [0.086, 1.841, 2.771], [5.204, 11.094, 7.922], [3.297, 0.3, 6.631], [4.729, 10.93, 10.489], [10.457, 8.843, 4.579], [9.259, 5.586, 7.81], [10.336, 6.28, 1.009], [5.869, 11.558, 4.994], [9.231, 6.41, 5.413], [4.279, 3.465, 6.715], [4.772, 4.817, 4.552], [2.705, 0.401, 11.343], [7.959, 3.331, 8.678], [10.121, 10.908, 6.413], [7.447, 3.373, 11.099], [1.292, 10.903, 1.804], [3.764, 6.244, 10.171], [0.148, 9.165, 8.752], [7.795, 5.788, 0.623], [9.998, 8.287, 7.165], [8.12, 8.289, 0.517], [2.44, 5.545, 6.328], [3.633, 10.655, 3.974], [11.122, 6.659, 3.462], [1.77, 3.357, 4.301], [7.622, 10.866, 7.409], [3.847, 7.614, 4.624], [8.914, 3.433, 5.936], [2.982, 6.101, 0.758], [5.504, 9.217, 6.055]], "Ta": [[2.342, 4.457, 8.791], [6.798, 6.2, 9.778], [3.976, 1.664, 9.008], [7.334, 7.789, 7.584], [2.453, 10.766, 8.822], [5.129, 1.735, 0.016], [0.034, 0.422, 7.94], [11.668, 4.724, 6.022], [5.264, 8.135, 0.026], [9.912, 3.437, 1.059], [10.521, 9.251, 1.998], [0.638, 7.432, 5.972], [5.252, 4.869, 0.02], [7.985, 1.194, 0.678], [6.522, 6.952, 4.932], [3.003, 9.16, 6.545], [7.962, 9.411, 5.156], [9.66, 4.857, 10.349], [1.675, 2.506, 6.86], [2.443, 9.059, 11.207], [5.841, 0.744, 2.667], [4.685, 8.571, 9.025], [9.358, 7.754, 9.84], [0.214, 11.336, 10.704], [2.215, 6.017, 3.502], [1.508, 0.347, 4.642], [5.42, 6.336, 2.43], [10.052, 1.705, 10.373], [8.168, 4.956, 3.477], [10.543, 0.293, 1.227], [0.855, 7.594, 1.401], [11.017, 1.872, 5.476], [7.158, 0.702, 9.749], [5.867, 9.293, 2.954]], "W": [[4.777, 6.409, 7.283], [1.205, 1.929, 9.635], [11.01, 3.251, 8.299], [3.958, 1.838, 4.644], [7.103, 9.484, 9.897], [1.165, 9.12, 3.792], [11.149, 8.942, 11.305], [10.799, 4.149, 3.561], [2.214, 7.494, 8.555], [5.28, 3.958, 9.21], [9.184, 1.267, 7.681], [10.776, 11.418, 3.871], [3.284, 8.458, 2.114], [2.8, 1.368, 2.167], [6.52, 2.756, 4.595], [0.669, 10.198, 6.279], [9.749, 10.729, 9.071], [9.043, 10.657, 11.502], [6.537, 10.762, 0.508], [8.324, 10.877, 2.588], [8.969, 1.983, 3.173], [1.109, 4.2, 1.757]]}}, "run_times": ["tight r²SCAN relaxation in our DFT code, 4 runs (98 to 102 atoms): 36 to 72 s each on 16 vCPUs (AMD EPYC, Intel Xeon).", "r²SCAN relaxations in our DFT code at a strain of each sign, 24 runs (98 to 102 atoms): 87 to 406 s each on 16 vCPUs (AMD EPYC, Intel Xeon)."]}